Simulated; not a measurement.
{"material": "Sn(100) on NiSi(210) (MnP structure)", "family": "metal films on silicides and a germanide", "design": {"metal": "Sn(100)", "substrate": "NiSi(210)"}, "interface": "Sn(100) on NiSi(210) (MnP structure)", "metal_structure": "β-tin", "model": "A clean film on a clean face, at 0 K. It is strained to a common cell with at least six of its atoms to a layer, and never to a smaller one or a multiple of that, even where the two lattices match, so it usually meets the face at many different sites. The work of adhesion is the work to part them, or twice the metal's surface energy if that is less. The contact angle follows from it by the Young–Dupré equation.", "method": "r²SCAN+rVV10 with PAW at 450 eV, in the DFT code. The learned potential PET-MAD searched for the face's reconstruction and the film's placing, and DFT relaxed the lowest that it found, with the ceramic's lower half held and the film's outer layers rigid. There is no dipole correction. Each material's crystal and surface energy, and an insulator's band edges, were calculated once beforehand, and aren't among this design's timed runs.", "check_against_measurements": {"summary": "No measurement of wetting was found for these crystals, so the values are unchecked. On insulating oxides and halides, the same method's changes were 0.73 J/m² off, against 0.84 for predicting none.", "properties": {}}, "caution": "Some of these results are doubtful; see the notes after them.", "work_of_adhesion_J_per_m2": 1.19, "work_to_part_J_per_m2": 1.73, "work_to_part_before_sides_relax_J_per_m2": 2.33, "work_to_part_by_PET_MAD_J_per_m2": 1.42, "contact_angle_degrees": 0, "metal_surface_energy_J_per_m2": 0.59, "ceramic_surface_energy_mean_of_both_faces_J_per_m2": 2.23, "first_layer_above_highest_ceramic_atom_angstrom": 1.63, "first_layer_to_nearest_ceramic_atom": {"Sn–Si": {"least_angstrom": 2.72, "mean_angstrom": 2.84}, "Sn–Ni": {"least_angstrom": 2.57, "mean_angstrom": 2.7}}, "in_the_top_angstrom_of_a_cell_of_the_bare_face": "2 Si and 2 Ni", "area_angstrom2": 93.3, "film_principal_strains": [0.0653, -0.0542], "angle_as_laid_between_film_shortest_in_plane_bond_and_face_shortest_repeat_degrees": 16.9, "k_mesh": [5, 2, 1], "crystals": ["NiSi is indexed in Pnma, with a = 5.106 Å, b = 3.337 Å, c = 5.549 Å, as DFT relaxed it. It started from the Crystallography Open Database's entry 2300558, which PET-MAD relaxed first."], "structure_relaxed_by_PET_MAD": {"cell_angstrom": [[0.0, 5.549, 0.0], [-16.806, 0.0, 0.0], [0.0, 0.0, 31.517]], "elements": ["Si", "Si", "Si", "Si", "Ni", "Ni", "Ni", "Ni", "Ni", "Ni", "Ni", "Ni", "Si", "Si", "Si", "Si", "Si", "Si", "Si", "Si", "Ni", "Ni", "Ni", "Ni", "Ni", "Ni", "Ni", "Ni", "Si", "Si", "Si", "Si", "Si", "Si", "Si", "Si", "Ni", "Ni", "Ni", "Ni", "Ni", "Ni", "Ni", "Ni", "Si", "Si", "Si", "Si", "Si", "Si", "Si", "Si", "Ni", "Ni", "Ni", "Ni", "Ni", "Ni", "Ni", "Ni", "Si", "Si", "Si", "Si", "Si", "Si", "Si", "Si", "Ni", "Ni", "Ni", "Ni", "Ni", "Ni", "Ni", "Ni", "Si", "Si", "Si", "Si", "Sn", "Sn", "Sn", "Sn", "Sn", "Sn", "Sn", "Sn", "Sn", "Sn", "Sn", "Sn", "Sn", "Sn", "Sn", "Sn", "Sn", "Sn", "Sn", "Sn", "Sn", "Sn", "Sn", "Sn", "Sn", "Sn", "Sn", "Sn", "Sn", "Sn", "Sn", "Sn", "Sn", "Sn", "Sn", "Sn", "Sn", "Sn", "Sn", "Sn"], "positions_angstrom": [[-2.655, 2.029, 5.5], [-11.058, 2.029, 5.5], [-6.857, 0.744, 5.5], [-15.26, 0.744, 5.5], [-4.656, 1.026, 5.808], [-13.059, 1.026, 5.808], [-0.455, 1.747, 5.809], [-8.858, 1.747, 5.809], [-5.926, 4.63, 6.818], [-14.329, 4.63, 6.818], [-1.725, 3.692, 6.818], [-10.128, 3.692, 6.818], [-7.805, 3.372, 6.86], [-16.208, 3.372, 6.86], [-3.604, 4.95, 6.86], [-12.006, 4.95, 6.86], [-5.48, 2.402, 7.312], [-13.883, 2.402, 7.312], [-1.278, 0.37, 7.312], [-9.682, 0.37, 7.312], [-7.364, 1.062, 7.772], [-15.767, 1.062, 7.772], [-3.162, 1.711, 7.771], [-11.566, 1.711, 7.771], [-0.192, 4.503, 8.78], [-8.595, 4.503, 8.78], [-4.393, 3.82, 8.78], [-12.796, 3.82, 8.78], [-2.095, 3.237, 9.03], [-10.498, 3.237, 9.03], [-6.296, 5.085, 9.03], [-14.699, 5.085, 9.03], [-8.058, 2.309, 9.457], [-16.462, 2.309, 9.457], [-3.857, 0.465, 9.457], [-12.26, 0.465, 9.457], [-1.559, 1.045, 9.715], [-9.962, 1.045, 9.715], [-5.76, 1.729, 9.715], [-14.164, 1.729, 9.715], [-2.828, 4.497, 10.829], [-11.227, 4.506, 10.826], [-7.034, 3.822, 10.829], [-15.44, 3.829, 10.843], [-4.708, 3.211, 11.028], [-13.114, 3.211, 11.041], [-0.505, 5.121, 11.04], [-8.919, 5.108, 11.066], [-2.257, 2.315, 11.492], [-10.66, 2.324, 11.492], [-6.465, 0.462, 11.501], [-14.869, 0.475, 11.5], [-4.145, 1.013, 11.733], [-12.565, 1.043, 11.736], [0.047, 1.768, 11.748], [-8.364, 1.74, 11.756], [-5.404, 4.474, 12.782], [-13.79, 4.5, 12.772], [-1.178, 3.836, 12.792], [-9.623, 3.84, 12.841], [-7.346, 3.209, 13.187], [-15.755, 3.223, 13.285], [-3.151, 5.081, 13.19], [-11.526, 5.125, 13.159], [-4.969, 2.24, 13.43], [-13.388, 2.288, 13.509], [-0.751, 0.518, 13.454], [-9.163, 0.546, 13.558], [-6.821, 0.998, 13.775], [-15.244, 0.996, 13.75], [-2.628, 1.744, 13.755], [-11.077, 1.788, 13.747], [-8.154, 4.586, 14.861], [-16.677, 4.668, 14.96], [-4.024, 3.677, 14.824], [-12.325, 3.809, 14.88], [-1.827, 3.477, 14.999], [-9.953, 3.189, 15.104], [-5.934, 4.864, 15.029], [-14.382, 4.795, 14.955], [-12.117, 6.444, 15.921], [-15.48, 6.2, 17.004], [-18.499, 6.41, 16.142], [-22.104, 7.322, 16.172], [-25.791, 6.34, 16.668], [-13.75, 3.169, 17.153], [-16.95, 3.29, 17.178], [-20.741, 4.772, 17.168], [-24.339, 3.399, 17.07], [-27.742, 4.127, 17.405], [-10.865, 3.422, 20.25], [-14.226, 3.452, 20.17], [-17.649, 3.558, 20.091], [-20.954, 3.593, 20.048], [-24.325, 3.586, 20.094], [-12.189, 6.232, 20.142], [-15.521, 6.212, 20.104], [-18.893, 6.338, 20.152], [-22.286, 6.374, 20.112], [-25.611, 6.35, 19.975], [-12.644, 6.317, 23.084], [-16.005, 6.317, 23.084], [-19.367, 6.317, 23.084], [-22.728, 6.317, 23.084], [-26.089, 6.317, 23.084], [-13.484, 3.543, 23.084], [-16.846, 3.543, 23.084], [-20.207, 3.543, 23.084], [-23.568, 3.543, 23.084], [-26.929, 3.543, 23.084], [-10.964, 3.543, 26.017], [-14.325, 3.543, 26.017], [-17.686, 3.543, 26.017], [-21.047, 3.543, 26.017], [-24.408, 3.543, 26.017], [-11.804, 6.317, 26.017], [-15.165, 6.317, 26.017], [-18.526, 6.317, 26.017], [-21.888, 6.317, 26.017], [-25.249, 6.317, 26.017]]}, "structure_relaxed_by_DFT": {"cell_angstrom": [[0.0, 5.549, 0.0], [-16.806, 0.0, 0.0], [0.0, 0.0, 31.517]], "elements": ["Si", "Si", "Si", "Si", "Ni", "Ni", "Ni", "Ni", "Ni", "Ni", "Ni", "Ni", "Si", "Si", "Si", "Si", "Si", "Si", "Si", "Si", "Ni", "Ni", "Ni", "Ni", "Ni", "Ni", "Ni", "Ni", "Si", "Si", "Si", "Si", "Si", "Si", "Si", "Si", "Ni", "Ni", "Ni", "Ni", "Ni", "Ni", "Ni", "Ni", "Si", "Si", "Si", "Si", "Si", "Si", "Si", "Si", "Ni", "Ni", "Ni", "Ni", "Ni", "Ni", "Ni", "Ni", "Si", "Si", "Si", "Si", "Si", "Si", "Si", "Si", "Ni", "Ni", "Ni", "Ni", "Ni", "Ni", "Ni", "Ni", "Si", "Si", "Si", "Si", "Sn", "Sn", "Sn", "Sn", "Sn", "Sn", "Sn", "Sn", "Sn", "Sn", "Sn", "Sn", "Sn", "Sn", "Sn", "Sn", "Sn", "Sn", "Sn", "Sn", "Sn", "Sn", "Sn", "Sn", "Sn", "Sn", "Sn", "Sn", "Sn", "Sn", "Sn", "Sn", "Sn", "Sn", "Sn", "Sn", "Sn", "Sn", "Sn", "Sn"], "positions_angstrom": [[-2.655, 2.029, 5.5], [-11.058, 2.029, 5.5], [-6.857, 0.744, 5.5], [-15.26, 0.744, 5.5], [-4.656, 1.026, 5.808], [-13.059, 1.026, 5.808], [-0.455, 1.747, 5.809], [-8.858, 1.747, 5.809], [-5.926, 4.63, 6.818], [-14.329, 4.63, 6.818], [-1.725, 3.692, 6.818], [-10.128, 3.692, 6.818], [-7.805, 3.372, 6.86], [-16.208, 3.372, 6.86], [-3.604, 4.95, 6.86], [-12.006, 4.95, 6.86], [-5.48, 2.402, 7.312], [-13.883, 2.402, 7.312], [-1.278, 0.37, 7.312], [-9.682, 0.37, 7.312], [-7.364, 1.062, 7.772], [-15.767, 1.062, 7.772], [-3.162, 1.711, 7.771], [-11.566, 1.711, 7.771], [-0.192, 4.503, 8.78], [-8.595, 4.503, 8.78], [-4.393, 3.82, 8.78], [-12.796, 3.82, 8.78], [-2.095, 3.237, 9.03], [-10.498, 3.237, 9.03], [-6.296, 5.085, 9.03], [-14.699, 5.085, 9.03], [-8.058, 2.309, 9.457], [-16.462, 2.309, 9.457], [-3.857, 0.465, 9.457], [-12.26, 0.465, 9.457], [-1.559, 1.045, 9.715], [-9.962, 1.045, 9.715], [-5.76, 1.729, 9.715], [-14.164, 1.729, 9.715], [-2.832, 4.51, 10.829], [-11.228, 4.517, 10.823], [-7.031, 3.816, 10.826], [-15.448, 3.827, 10.856], [-4.709, 3.212, 11.016], [-13.11, 3.21, 11.022], [-0.509, 5.128, 11.024], [-8.922, 5.106, 11.065], [-2.27, 2.32, 11.478], [-10.668, 2.333, 11.483], [-6.483, 0.466, 11.486], [-14.879, 0.478, 11.492], [-4.17, 1.021, 11.728], [-12.569, 1.041, 11.707], [0.039, 1.773, 11.74], [-8.377, 1.752, 11.748], [-5.41, 4.489, 12.762], [-13.79, 4.507, 12.742], [-1.184, 3.838, 12.771], [-9.637, 3.838, 12.847], [-7.347, 3.223, 13.173], [-15.752, 3.224, 13.274], [-3.146, 5.114, 13.176], [-11.524, 5.146, 13.144], [-4.964, 2.281, 13.431], [-13.374, 2.308, 13.47], [-0.743, 0.5, 13.442], [-9.16, 0.526, 13.537], [-6.816, 1.016, 13.729], [-15.231, 1.01, 13.727], [-2.604, 1.771, 13.716], [-11.044, 1.801, 13.726], [-8.145, 4.593, 14.859], [-16.658, 4.648, 14.929], [-4.014, 3.72, 14.817], [-12.32, 3.826, 14.82], [-1.823, 3.51, 14.976], [-9.997, 3.241, 15.13], [-5.919, 4.904, 14.99], [-14.388, 4.792, 14.926], [-12.289, 6.547, 15.864], [-15.479, 6.226, 16.974], [-18.486, 6.442, 16.078], [-22.072, 7.318, 16.153], [-25.8, 6.415, 16.584], [-13.723, 3.254, 17.184], [-16.927, 3.282, 17.13], [-20.684, 4.842, 17.178], [-24.269, 3.371, 17.017], [-27.794, 4.364, 17.398], [-10.879, 3.23, 20.11], [-14.252, 3.391, 20.089], [-17.699, 3.547, 19.959], [-20.968, 3.511, 19.918], [-24.335, 3.553, 19.95], [-12.224, 6.079, 19.944], [-15.472, 6.161, 19.973], [-18.942, 6.326, 19.975], [-22.278, 6.302, 19.909], [-25.58, 6.31, 19.85], [-12.645, 6.286, 22.928], [-16.006, 6.286, 22.928], [-19.367, 6.286, 22.928], [-22.728, 6.286, 22.928], [-26.09, 6.286, 22.928], [-13.485, 3.512, 22.928], [-16.846, 3.512, 22.928], [-20.207, 3.512, 22.928], [-23.569, 3.512, 22.928], [-26.93, 3.512, 22.928], [-10.964, 3.512, 25.862], [-14.325, 3.512, 25.862], [-17.686, 3.512, 25.862], [-21.048, 3.512, 25.862], [-24.409, 3.512, 25.862], [-11.804, 6.287, 25.862], [-15.166, 6.287, 25.862], [-18.527, 6.287, 25.862], [-21.888, 6.287, 25.862], [-25.249, 6.287, 25.862]]}, "work_of_adhesion_is_capped": "The calculated work to part is larger than the metal's own work of cohesion, so the work of adhesion is the latter. The work to part is the interface's, and a margin of under about 0.1 J/m² doesn't settle which would break first.", "notes_on_the_results": {"known_limit": "Some atoms of the film's first layer have been pulled away from its other layers, to over 1.3 times their distance as laid. Parting the film just behind that layer wasn't calculated.", "warnings": ["The first layer's atoms have moved sideways against one another by 0.8 Å in rms, so that layer has turned or rearranged under the rest of the film, and the results are for that structure. In PET-MAD this placing takes 1.42 J/m² to part, against a median of 1.38 for all 16.", "In every placing that PET-MAD tried, some atom left its layer, so this interface is not abrupt."]}, "run_times": ["search of a film's placings with PET-MAD (120 atoms): 123 s on 16 vCPUs (AMD EPYC).", "r²SCAN+rVV10 relaxation of a slab, 5 runs (40 to 120 atoms): 64 to 665 s each on 16 vCPUs (AMD EPYC, Intel Xeon)."]}